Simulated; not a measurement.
{"formula": "Co2Ga3", "space_group": "P-3m1", "property": "magnetocrystalline anisotropy and orbital moments", "method": {"name": "r²SCAN with spin–orbit coupling, in the projected form, by second variation, summed by tetrahedra", "program": "dft", "known_error": "On 20 ferromagnetic metals in our tests, given their measured structures and orders, it had the measured easy direction for 16 and the anisotropy constant within a factor of two for 10, but another order can reverse its sign. r²SCAN has no unique form for spins that can tilt. On 60 random magnets with small cells, in the DFT code but with smearing, older PAW data and coarser k-meshes, the spin–orbit part in its multicollinear form, which we trust less, differed from the projected form's by a median of 21%, and had the other sign for 6. In the projected form, second variation came within 10% of self-consistent runs for 56 of the 58 of those that had both."}, "notes": ["The anisotropy is for 0 K, and includes the dipolar energy. We haven't tested the orbital moments against measurements.", "An element's sites are numbered as they come in the structure.", "The remaining notes are on the crystal's structure and ground state.", "r²SCAN puts the magnetic metals Cr, Fe and Co too low in energy beside many of their compounds, so one that has been made can seem unstable, most of all where that element is among its competing phases.", "r²SCAN can give a metal moments that are too large, or that the real one lacks, and can choose the wrong order."], "caution": "Some of these results are doubtful; see the notes after them.", "structure": {"cell": {"a": 4.003, "c": 4.856}, "sites": [["Co", "2d", "1/3", "2/3", 0.1361], ["Ga", "1a", 0, 0, 0], ["Ga", "2d", "1/3", "2/3", 0.6363]], "relaxed_in": "r²SCAN", "starting_structure": "a calculated one from the Alexandria database"}, "values": {"anisotropy_constant_MJ_per_m3": -0.045, "anisotropy_energy_meV_per_magnetic_atom": -0.0095, "easy_plane_at_right_angles_to": "c", "direction_is_clear_of_the_k_point_error": false, "spin_magnetisation_T": 0.22, "orbital_moments_μB": {"spins along c": {"Co": 0.046, "Ga1": -0.003, "Ga2": -0.001}, "spins along a": {"Co": 0.049, "Ga1": -0.001, "Ga2": -0.002}}}, "ground_state": {"method": "r²SCAN", "program": "dft", "energy_above_hull_meV_per_atom": 33, "magnetic_order": "ferromagnetic", "kind_of_order_is_decided_in_this_method": false}, "notes_on_the_results": {"notes": ["Spin–orbit coupling is added to the collinear state by second variation. In r²SCAN the spin moments within atomic spheres are Co 0.69 μB.", "The spins come out lying in the plane at right angles to c. Along c they cost 0.0095 meV per magnetic atom more, so K = −0.045 MJ/m³, to within about 0.081 from the k-points and how they are summed. K is too near its error, so which direction is easier isn't settled.", "In meV per magnetic atom, the energy along a less that along c is made of −0.042 from spin–orbit coupling in second variation with smearing, +0.034 from removing the smearing and −0.001 from the dipolar fields between the atoms (without a sample's shape). Half the change in each element's spin–orbit energy is Co −0.033, Ga −0.008. That splits what two elements cause together equally between them, and would add up to the first part if second order were exact. The shares leave out what removing the smearing adds, so they are at best a rough guide to which element causes the anisotropy.", "Orbital moments are means over a site's atoms, projected on orthogonalised (Löwdin) atomic orbitals, in second variation, and positive where parallel to the atom's spin.", "The anisotropy field 2|K|/M would be 0.52 T, but no field, magnetic hardness or energy product is given as a value, since K's sign isn't settled.", "The dipolar part is summed over the spin density of the run without spin–orbit coupling. It leaves out each atom's field on itself, taking an atom to be all the points that lie nearest to it.", "In its projected form, r²SCAN sees the spin density only along the direction that is being tested, so a tilt of the spins away from that direction has no exchange field.", "The finest k-mesh has 17,496 points. The directions' energies are summed on it by tetrahedra, which have no smearing but converge more slowly with the k-mesh. The density, the spin and orbital moments and the elements' shares have a Gaussian smearing of 0.1 eV. The PAW data and the cutoff, of 561 eV, are the defaults of the DFT code.", "The remaining notes are on the crystal's structure and ground state.", "The magnetic order is undecided, since the lowest states are too close to rank with confidence."]}, "run_times": {"this_property": ["r²SCAN single point (5 atoms, 648 k-points, spin-polarised): 27 s on 4 vCPUs (Intel Xeon).", "NumPy and SciPy, dipolar sum over the spin density: 4 s on 4 vCPUs (Intel Xeon).", "r²SCAN single point with force-theorem magnetic anisotropy, continued from the converged state, 2 runs (5 atoms, 648 k-points, spin-polarised): 3.7 min (5,184-point k-mesh for the non-self-consistent bands) and 6.3 min (17,496-point k-mesh for the non-self-consistent bands) on 4 vCPUs (Intel Xeon).", "Together these used 42 vCPU-minutes."]}}